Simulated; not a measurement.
{"film": "borophosphosilicate glass with three B and two P to 14 Si", "gas": "HCl", "method": "Plane-wave PAW DFT in VASP 6.6.1, at Γ, in fixed periodic cells with one neutral molecule or atom of the gas. The learned potential PET-MAD-S 1.6, with D3, proposed the sites and paths, and chose the optimiser's steps. Any structure here was then relaxed on r²SCAN+rVV10's own forces, with a cutoff of 400 eV and VASP's standard PAW datasets for most non-metals. Those settings also gave the vibrations, and leave multiple bonds such as N₂'s about 1% too long. Energies are single points at those structures, with more accurate datasets and a cutoff of 600 eV, in r²SCAN+rVV10, rev-vdW-DF2, PBE0-D3(BJ) and r²SCAN. The last lacks long-range dispersion, and any of them may prefer another site or path than the first's. Spin is assumed to be absent. Energies have no zero-point or thermal term, unless they say so.", "cells": "The film is modelled by 5 periodic cells, with no surface, which were chosen from 12 for a low energy and a wide gap. Each was built from chosen groups, with no dangling bond, by Wooten, Winer and Weaire's bond switching on our own rough springs, at a chosen 2.18 g/cm³, so its chemistry is assumed, and a deposited film has more defects. The learned potential PET-MAD-S 1.6 then relaxed each, with or without a brief anneal, and kept whichever of 40 or more local disturbances lowered it, and r²SCAN+rVV10 relaxed it to zero stress. This case tried 5 of them, with their atoms relaxed again in VASP.", "check_against_measurements": "This case has no verdict of its own. r²SCAN+rVV10's medians, with zero-point energy, were compared with measurements by marks that were set beforehand. For He, Ne, H₂, O₂, Ar and N₂ in plain, melt-quenched amorphous SiO₂ they're 0.07 eV from silica glass's heats of solution on average, and five bind too strongly. That passes the mark of 0.1 eV, but is 64% of their mean size, so it shows little more than that they're small. SiO₂ of ordinary density that was built by bond switching does the same.", "known_errors": "These are in r²SCAN+rVV10, with percentages of the values' mean size. A case's cells scatter by 0.12 eV (33%) on average, as a standard deviation, so a median of five is itself rough. In cells of 22 films, nearly all of light elements, eight k-points, relaxing at the final settings, or single points in a second code (our DFT code) each moved the value by at most 0.006 eV (under 2%) on average, as did eight copies of the cell with one molecule, in the learned potential. A harder search from another seed found a site more than 0.05 eV lower in 1 of 30 cells, by 0.38 eV (57% of that one).", "film_alone": {"atoms_in_a_cell": {"Si": 28, "B": 6, "P": 4, "O": 75}, "density_g_per_cm3": 2.26, "median_gap_at_Γ_eV": {"r²SCAN+rVV10": 5.76, "rev-vdW-DF2": 5.02, "PBE0-D3(BJ)": 7.77, "r²SCAN": 5.89}}, "definitions": "A cell's energy of solution is that of moving one molecule or atom from the vacuum to the lowest site found in that cell, and is negative where it binds. The gas has to stay whole, with no new covalent bond, though it may bind to a metal's ion, and H₂O, NH₃, HF and H₂ to any cation. The potential relaxed it from dozens of starts in each cell, and r²SCAN+rVV10 from the lowest few of those. A real film also has rare sites that cells so small lack, which could hold the first of a gas more tightly. The gas's vibrations are harmonic, with the film held. One whose force constant is negative or under 0.05 eV/Å² is listed as soft, and is raised to that wherever it's used. The film's strain energy is that of its atoms as they stand, with the gas taken away, minus the relaxed film's. Two of the film's atoms count as bonded up to 0.33 Å beyond their covalent radii's sum, but not a metal to a metal, Si or Ge, nor two cations that only share an edge. A bond is listed as broken or made only if their distance also changes by more than 0.5 Å.", "cells_with_a_value": 5, "doubts": ["Some of these results are doubtful; see the notes after them."], "free_gas_in_r²SCAN+rVV10": {"bonds_Å": [1.277], "wavenumbers_per_cm": [2950]}, "median_energy_of_solution_eV": {"r²SCAN+rVV10": -0.54, "rev-vdW-DF2": -0.48, "PBE0-D3(BJ)": -0.51, "r²SCAN": -0.3}, "methods_with_dispersion_agree": {"on_the_sign": true, "spread_eV": 0.06, "as_a_percent_of_r²SCAN+rVV10's": 11}, "r²SCAN+rVV10's_median_with_the_gas's_zero-point_energy_eV": -0.48, "by_cell": {"cell 1": {"energy_above_the_free_gas_eV": {"r²SCAN+rVV10": -0.54, "rev-vdW-DF2": -0.48, "PBE0-D3(BJ)": -0.51, "r²SCAN": -0.27}, "r²SCAN+rVV10": {"zero-point_energy_above_the_free_gas's_eV": 0.05, "gas's_wavenumbers_per_cm": [80, 90, 150, 620, 720, 2160], "gas's_bonds_Å": [1.338], "nearest_contacts_Å": "H···O 1.61, H···P 2.53, H···O 2.69, H···O 3.14, Cl···O 3.18, Cl···O 3.23", "gas's_Bader_charge": -0.04, "from_its_centre_to_the_untouched_film's_nearest_atom_Å": 2.9, "film's_largest_move_Å": "O 1.08", "film's_strain_energy_eV": 0.15, "part_of_that_which_stays_once_the_film_is_relaxed_without_the_gas_eV": 0.04, "film's_bonds_changed": "none", "gas's_atoms_from_its_centre_Å": "Cl -0.02 -0.03 0.02; H 0.58 0.96 -0.65", "film's_atoms_within_4_Å_of_that_centre": "O 1.40 2.24 -1.21; O 1.78 -2.63 -0.24; O -2.15 -0.72 -2.30; O 2.08 2.20 1.21; O -3.32 -0.05 0.09; O -0.87 0.81 3.15; P 1.90 3.04 -0.09; O -0.46 -3.59 0.16; O 1.71 0.46 3.21; O -0.15 0.39 -3.65; O 0.26 -3.05 -2.09; O 3.59 -0.68 -0.79; Si -3.53 -0.51 -1.47; P 0.78 -3.70 -0.78; Si 0.32 0.08 3.95"}}, "cell 2": {"energy_above_the_free_gas_eV": {"r²SCAN+rVV10": -0.59, "rev-vdW-DF2": -0.5, "PBE0-D3(BJ)": -0.55, "r²SCAN": -0.33}, "r²SCAN+rVV10": {"zero-point_energy_above_the_free_gas's_eV": 0.06, "gas's_wavenumbers_per_cm": [70, 100, 130, 580, 700, 2300], "gas's_bonds_Å": [1.328], "nearest_contacts_Å": "H···O 1.72, H···P 2.54, H···O 2.72, H···O 2.92, H···O 3.08, H···O 3.19", "gas's_Bader_charge": -0.02, "from_its_centre_to_the_untouched_film's_nearest_atom_Å": 3.12, "film's_largest_move_Å": "O 0.13", "film's_strain_energy_eV": 0.08, "film's_bonds_changed": "none", "gas's_atoms_from_its_centre_Å": "Cl 0.03 -0.01 0.02; H -1.03 0.41 -0.66", "film's_atoms_within_4_Å_of_that_centre": "O -2.13 1.06 -1.82; O -1.11 -2.77 1.26; O -0.88 3.11 0.45; O 1.17 2.85 -1.13; O -0.52 -0.21 -3.27; O -2.76 -0.72 1.77; O 1.42 -2.49 1.80; O 1.58 2.68 1.47; Si 0.71 3.37 0.30; P -1.40 1.07 -3.09; O -3.13 1.84 1.09; Si -2.24 -2.17 2.24; Si 0.28 -3.55 1.46; Si 1.17 2.56 -2.70; O -0.35 2.23 -3.22; O 2.15 1.30 -3.06; B 2.00 -1.90 2.87"}}, "cell 3": {"energy_above_the_free_gas_eV": {"r²SCAN+rVV10": -0.46, "rev-vdW-DF2": -0.35, "PBE0-D3(BJ)": -0.4, "r²SCAN": -0.16}, "r²SCAN+rVV10": {"zero-point_energy_above_the_free_gas's_eV": 0.06, "gas's_wavenumbers_per_cm": [80, 110, 130, 370, 520, 2710], "gas's_bonds_Å": [1.295], "nearest_contacts_Å": "H···O 1.88, H···B 2.70, H···O 2.85, H···O 2.92, H···O 2.92, H···Si 2.96", "gas's_Bader_charge": 0.0, "from_its_centre_to_the_untouched_film's_nearest_atom_Å": 3.07, "film's_largest_move_Å": "O 0.10", "film's_strain_energy_eV": 0.05, "film's_bonds_changed": "none", "gas's_atoms_from_its_centre_Å": "Cl -0.03 0.01 0.02; H 0.88 -0.28 -0.86", "film's_atoms_within_4_Å_of_that_centre": "O 2.42 -0.59 -1.89; O -0.67 -0.20 3.07; O 1.99 -2.31 0.93; O -0.12 2.27 2.29; O 0.02 2.42 -2.15; O -1.96 2.55 -0.34; O -0.80 -2.26 -2.20; Si -0.65 3.28 -0.95; O 2.38 2.15 1.45; O 0.51 3.55 0.12; O 3.12 1.48 -1.00; Si 1.06 3.08 1.56; O -2.51 -1.74 1.95; O -0.03 -3.65 -0.06; O -0.16 -2.72 2.43; Si 0.80 -3.33 1.29; O -2.95 -0.75 -2.06; Si -1.25 -1.69 3.02; O -3.69 -0.17 0.47; O 3.61 -0.21 0.93; Si 3.48 1.36 0.58; B 3.20 0.54 -1.98; Si -0.29 1.29 3.56; Si 3.03 -1.44 1.79; Si 0.10 -3.49 -1.66; O 2.27 -0.82 3.07"}}, "cell 4": {"energy_above_the_free_gas_eV": {"r²SCAN+rVV10": -0.54, "rev-vdW-DF2": -0.43, "PBE0-D3(BJ)": -0.51, "r²SCAN": -0.3}, "r²SCAN+rVV10": {"zero-point_energy_above_the_free_gas's_eV": 0.06, "gas's_wavenumbers_per_cm": [40, 80, 150, 580, 690, 2300], "gas's_bonds_Å": [1.326], "nearest_contacts_Å": "H···O 1.65, H···P 2.58, H···O 2.75, Cl···O 2.97, Cl···O 3.29, Cl···O 3.47", "gas's_Bader_charge": -0.04, "from_its_centre_to_the_untouched_film's_nearest_atom_Å": 2.84, "film's_largest_move_Å": "O 0.15", "film's_strain_energy_eV": 0.06, "film's_bonds_changed": "none", "gas's_atoms_from_its_centre_Å": "Cl -0.02 -0.03 0.01; H 0.75 0.94 -0.46", "film's_atoms_within_4_Å_of_that_centre": "O 1.47 2.30 -1.04; O -2.06 -2.15 0.39; O 2.61 -1.12 1.65; O -0.96 2.98 -1.14; O -0.14 -0.91 -3.34; O -2.43 -1.48 -2.04; O 0.73 -0.60 3.39; P 0.54 3.43 -1.10; O -0.65 -2.92 2.16; Si -3.23 -1.77 -0.69; P -2.17 -2.61 1.86; Si 2.31 -0.54 3.11"}}, "cell 5": {"energy_above_the_free_gas_eV": {"r²SCAN+rVV10": -0.61, "rev-vdW-DF2": -0.5, "PBE0-D3(BJ)": -0.53, "r²SCAN": -0.33}, "r²SCAN+rVV10": {"zero-point_energy_above_the_free_gas's_eV": 0.05, "gas's_wavenumbers_per_cm": [70, 90, 200, 730, 880, 1740], "gas's_bonds_Å": [1.376], "nearest_contacts_Å": "H···O 1.48, H···P 2.36, H···O 2.86, Cl···B 2.93, H···O 2.95, H···O 2.96", "gas's_Bader_charge": -0.05, "from_its_centre_to_the_untouched_film's_nearest_atom_Å": 2.67, "film's_largest_move_Å": "O 0.14", "film's_strain_energy_eV": 0.13, "film's_bonds_changed": "none", "gas's_atoms_from_its_centre_Å": "Cl 0.03 0.02 0.02; H -0.99 -0.68 -0.58", "film's_atoms_within_4_Å_of_that_centre": "O -2.30 -1.32 -0.87; B 2.37 1.34 -1.13; O 2.43 -1.18 1.60; O 1.68 2.50 -0.99; O 3.08 0.81 -0.05; P -3.16 -1.02 0.29; O -0.59 2.24 -2.42; Si 3.26 -0.78 0.23; O -2.56 -1.40 1.70; O 2.86 -1.55 -1.14; O 2.45 0.71 -2.36; O -3.49 0.49 0.47; Si 0.39 3.24 -1.63; O 0.16 -2.37 -2.79; O -0.63 -3.61 -0.47; O -0.44 3.94 -0.44"}}}, "notes_on_the_results": {"doubts": ["The gas broke up or bonded to the film in 103 of the learned potential's 1196 relaxations to a site. Those runs are left out. Many starts force it into tight places, so that share isn't a likelihood. Such a reaction could hold it more tightly, or carry it through in another form."]}, "run_times": ["r²SCAN+rVV10 relaxation and vibrations of the free gas, in VASP (2 atoms): 303 s on 16 vCPUs (Intel Xeon).", "single points in r²SCAN+rVV10, then rev-vdW-DF2, then r²SCAN, then PBE0-D3(BJ), in VASP, 16 runs (2 to 115 atoms): 176 to 2,364 s each on 16 vCPUs (AMD EPYC, Intel Xeon).", "r²SCAN+rVV10 relaxation of the film alone, in VASP, 11 runs (113 atoms): 270 to 4,188 s each on 16 vCPUs (AMD EPYC, Intel Xeon).", "the search for sites and paths with the learned potential PET-MAD-S 1.6, 5 runs (115 atoms): 2,712 to 8,827 s each on 16 vCPUs (AMD EPYC).", "r²SCAN+rVV10 relaxation of the gas at a site, in VASP, 17 runs (115 atoms): 192 to 507 s each on 16 vCPUs (AMD EPYC, Intel Xeon).", "r²SCAN+rVV10 search for the saddle at a top, in VASP, 29 runs (115 atoms): 292 to 1,097 s each on 16 vCPUs (AMD EPYC, Intel Xeon).", "r²SCAN+rVV10 relaxations from both sides of the highest top, in VASP, 5 runs (115 atoms): 1,625 to 3,678 s each on 16 vCPUs (AMD EPYC, Intel Xeon).", "single points in r²SCAN+rVV10, in VASP, 10 runs (113 atoms): 211 to 398 s each on 16 vCPUs (AMD EPYC, Intel Xeon).", "r²SCAN+rVV10 vibrations of the gas in the held film, in VASP, 10 runs (115 atoms): 686 to 1,110 s each on 16 vCPUs (AMD EPYC, Intel Xeon)."]}